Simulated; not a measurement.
{"formula": "Li2NpPuS4", "space_group": "P2/m", "property": "refractive index and optical absorption", "method": {"name": "r²SCAN by independent particles, moved to HSE06's gap, without excitons, local fields, phonons or spin–orbit coupling", "program": "dft", "known_error": "In our test on PbTe, whose gap spin–orbit coupling nearly closes, this method falsely made it a solar cell of 28% efficiency."}, "notes": ["Spin–orbit coupling, which is left out, splits a partly filled f shell, and may change the gap and this spectrum markedly.", "The onsets share the error of HSE06's gap. We have no test on such magnets, and in our tests on four magnetic dioxides of actinides HSE06 missed the measured gap by 0.3 eV on average.", "Coordinates of k are in the reciprocal axes of the conventional cell.", "The remaining notes are on the crystal's structure and ground state.", "A partly filled 5f shell has several states in r²SCAN, and a calculation can end in one that is up to 0.1 eV per atom above the lowest, with another gap and another ranking of the magnetic orders.", "The ground state's moments on neptunium and plutonium are the spins alone, without the orbital moments that spin–orbit coupling brings. The real moments on neptunium and plutonium, and their order, may be quite different, or they may vanish.", "r²SCAN puts the filled 5f levels of neptunium and plutonium too high and the empty ones too low, so the real gap may be much wider than r²SCAN's.", "The ground state's two gaps alone don't show whether spin–orbit coupling has inverted the bands.", "With spin–orbit coupling a gap in r²SCAN is usually too narrow, unless the bands are inverted, so it needn't be nearer the real one than the gap without.", "r²SCAN can choose the wrong magnetic order, or give one to a crystal that really has none."], "caution": "Some of these results are doubtful; see the notes after them.", "values": {"refractive_index_at_long_wavelengths": 2.75, "electronic_permittivity": 7.55, "refractive_index_at_589_nm": 2.53, "refractive_index_at_589_nm_by_polarisation": {"at 13° from c": 2.42, "at 33° from a": 2.34, "along b": 2.86}, "birefringence_at_long_wavelengths": 0.575, "birefringence_at_589_nm": 0.528, "abbe_number": null, "onset_of_direct_absorption_at_1_per_μm_eV": 1.22, "onset_above_band_gap_eV": 0.16, "onset_of_direct_absorption_at_10_per_μm_eV": 1.54, "direct_absorption_at_589_nm_per_μm": 17, "efficiency_of_an_ideal_solar_cell_0.5_μm_thick_by_direct_absorption_percent": 27.8}, "structure": {"cell": {"a": 6.587, "b": 4.038, "c": 6.946, "beta": 110.6}, "sites": [["Li", "1a", 0, 0, 0], ["Li", "1f", 0, 0.5, 0.5], ["Np", "1e", 0.5, 0.5, 0], ["Pu", "1g", 0.5, 0, 0.5], ["S", "2m", 0.2465, 0, 0.7484], ["S", "2n", 0.2472, 0.5, 0.2492]], "relaxed_in": "r²SCAN", "starting_structure": "a calculated one from the Alexandria database"}, "ground_state": {"method": "r²SCAN", "program": "dft", "energy_above_hull_meV_per_atom": 17, "magnetic_order": "ferromagnetic", "kind_of_order_is_decided_in_this_method": false}, "notes_on_the_results": {"notes": ["Spin–orbit coupling takes much of r²SCAN's gap, so this spectrum, which lacks it, may be far from the real one.", "Every transition is moved up by 0.79 eV, which makes the least direct gap 1.17 eV, as in HSE06. The band gap in HSE06 is 1.07 eV, and without phonons nothing is absorbed between the two.", "The transition across r²SCAN's least direct gap, at the zone-boundary point k = (0, 0.5, 0.5), is forbidden or nearly so: its Kane energy 2|p|²/m is under 0.01 eV. The first transition at that point whose mean Kane energy is 1 eV or more lies 0.95 eV higher.", "Some polarisation reaches 1 per μm at 1.20 eV, and at 1.48 eV all of them do, a spread of 0.29 eV. The first polarisation lies along b and the last at 4° from a, 90° apart.", "Up to 8 eV, the mean ε₂, smoothed by 0.1 eV, has peaks of 5.8 at 1.8 eV and 6.3 at 5.1 eV.", "Light of 589 nm lies above the direct gap, so the index there is the real part of a complex one, which we haven't tested and which can change fast with the wavelength. The mean index doesn't rise from 656 nm to 486, where it is 2.64 and 2.25, so it has no Abbe number.", "Sunlight (AM1.5G) offers 45.0 mA/cm² above the band gap of 1.07 eV, of which a film 500 nm thick on a mirror, with no reflection at its front, absorbs 39.1 by direct transitions. With only the radiative loss of a perfect absorber with that gap, a film's efficiency would be 27.8%. That is as uncertain as the absorption near the edge.", "The shift exceeds the gap that it corrects, so the strength of the absorption near the edge is uncertain. Where that absorption is strong, the index is uncertain too, even at long wavelengths. In a magnet one shift for all transitions is crude, and those within an ion's own shell, which colour many such crystals, are missing. With Np and Pu, spin–orbit coupling could lower the edge by anything from almost nothing to about 1.2 eV, and no value from this spectrum is corrected for that. If p, d or f levels of Np and Pu form a band edge, spin–orbit coupling mixes them, which can brighten a weak or forbidden transition, though not one that parity forbids, and can shrink the spread between polarisations. r²SCAN misplaces the f levels of Np and Pu, so the transitions from or to them are unreliable.", "The remaining notes are on the crystal's structure and ground state.", "The magnetic order is undecided, since the states that were compared may fill their orbitals differently.", "The gap depends on the magnetic order: on the k-points of the final runs in r²SCAN, an order with opposed spins at +12.8 meV per Np or Pu atom has a gap about 0.5 eV wider than the given order's.", "An earlier run with moments ended about 29 meV per atom below the ground state that is given, in a state of the electrons that the final runs didn't find again. So the crystal's energy is probably too high by about that, and the differences between its magnetic orders are in doubt."]}, "run_times": {"this_property": ["HSE06 single point with band energies, 2 runs (8 atoms, 50 k-points, bands at 9 k-points, spin-polarised): 3.0 to 9.1 min each on 16 vCPUs.", "PBEsol+U single point, 2 runs (8 atoms, 18 k-points, spin-polarised): 10 to 63 s each on 4 vCPUs (Intel Xeon).", "PBEsol+U search for the lowest filling of the orbitals (8 atoms, 18 k-points, spin-polarised, light settings): 57 s on 4 vCPUs (Intel Xeon).", "r²SCAN single point with independent-particle optics, 2 runs (8 atoms, 240 k-points, spin-polarised): 98 s (1 k-point for the optics, 35 empty bands) and 4.6 min (58 empty bands, k·p interpolation between the k-points) on 16 vCPUs.", "Together these used 5.0 vCPU-hours."]}}